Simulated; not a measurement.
{"formula": "TlCr5Se8", "space_group": "Cm", "property": "relaxed structure and ground state", "method": {"name": "PBEsol", "program": "dft", "in_general": "The crystal is relaxed with density functional theory in a plane-wave PAW code, using PBEsol, a GGA functional, with spin. DFT starts from a learned potential's guess (PET-MAD or PET-OMat) where that lies near the starting structure, and from the starting structure too where the guess goes far. A few collinear magnetic orders are tried wherever a moment survives, and the relaxation keeps the starting symmetry unless such an order lowers it. All this is at 0 K, for perfectly ordered crystals, without zero-point energy, spin–orbit coupling, a Hubbard U or long-range dispersion forces.", "caveats": ["Spin–orbit coupling, which is left out, may narrow or close this gap. In our tests on 202 insulators with thallium, pooled over methods from PBE and r²SCAN to hybrids and G₀W₀, it took 0.15 eV off the gap in the median, and up to 1.0."]}, "values": {"volume_Å3_per_atom": 19.54, "density_g_per_cm3": 6.65, "formation_energy_eV_per_atom": -0.494, "band_gap_eV": 0.22, "least_direct_gap_eV": 0.36, "magnetic_order": "ferrimagnetic", "net_spin_moment_μB_per_formula_unit": 3.0, "largest_atomic_spin_moment_μB": 2.57}, "structure": {"cell": {"a": 18.322, "b": 3.582, "c": 8.618, "beta": 104.74}, "sites": [["Tl", "2a", 0, 0, 0], ["Cr", "2a", 0.1494, 0, 0.4882], ["Cr", "2a", 0.1953, 0, 0.827], ["Cr", "2a", 0.4803, 0, 0.4939], ["Cr", "2a", 0.7818, 0, 0.1557], ["Cr", "2a", 0.8384, 0, 0.5046], ["Se", "2a", 0.0591, 0, 0.656], ["Se", "2a", 0.2511, 0, 0.3376], ["Se", "2a", 0.323, 0, 0.0011], ["Se", "2a", 0.4021, 0, 0.6824], ["Se", "2a", 0.5755, 0, 0.3268], ["Se", "2a", 0.6534, 0, 0.9825], ["Se", "2a", 0.7339, 0, 0.655], ["Se", "2a", 0.9179, 0, 0.3141]], "relaxed_in": "PBEsol", "starting_structure": "a measured one from the Crystallography Open Database", "before_relaxation": {"space_group": "C2/m", "cell": {"a": 18.699, "b": 3.594, "c": 8.942, "beta": 104.7}, "sites": [["Tl", "2a", 0, 0, 0], ["Cr", "2d", 0, 0.5, 0.5], ["Cr", "4i", 0.1571, 0, 0.4819], ["Cr", "4i", 0.2046, 0, 0.8336], ["Se", "4i", 0.0738, 0, 0.6613], ["Se", "4i", 0.2604, 0, 0.3425], ["Se", "4i", 0.3319, 0, 0.007], ["Se", "4i", 0.415, 0, 0.6789]]}}, "measured": ["Measured at an unlisted temperature, in space group C2/m: a = 18.699 Å, b = 3.594 Å, c = 8.942 Å and β = 104.70° (Klepp and Boller, Journal of Solid State Chemistry 48, 388, 1983; COD 1536714). The relaxed volume is 5.9% smaller. The relaxed crystal is less symmetric than the measured one: its cell's shape differs by strains of up to 1.7%, and its atoms are displaced by up to 0.18 Å."], "notes_on_the_results": {"notes": ["Relaxed TlCr₅Se₈: space group Cm, 14 atoms in the primitive cell, 19.54 Å³ per atom, 6.65 g/cm³", "The crystal began in space group C2/m with 14 atoms in the primitive cell, and lost some of that symmetry.", "Neighbours: Tl has 10 Se at 3.33 to 3.71 Å and 2 Tl at 3.58 Å. Cr1, Cr2, Cr4 and Cr5 have 6 Se at 2.44 to 2.58 Å and 1 Cr at 2.83 to 2.92 Å [CrSe₆ octahedron, angles 81 to 99°]. Cr3 has 6 Se at 2.42 to 2.53 Å [CrSe₆ octahedron, angles 85 to 99°]. Se1 has 4 Cr (1 at 2.46, 2 at 2.49 and 1 at 2.56 Å) and 1 Tl at 3.41 Å. Se2 and Se7 have 5 Cr at 2.53 to 2.58 Å. Se3, Se4 and Se6 have 3 Cr at 2.42 to 2.47 Å and 2 Tl at 3.37 to 3.71 Å. Se5 has 3 Cr (2 at 2.45 and 1 at 2.53 Å) and 2 Tl at 3.33 Å. Se8 has 4 Cr (2 at 2.45, 1 at 2.46 and 1 at 2.52 Å) and 1 Tl at 3.42 Å.", "Formation energy: −0.494 eV per atom, from hcp Tl (space group P6_3/mmc), bcc Cr (space group Im-3m) and trigonal Se (space group P3_121).", "Magnetism: ferrimagnetic, with a net moment of 3.00 μB per formula unit (μ₀M = 0.128 T). Spins are opposed in all of the Cr1–Cr2 pairs at 2.83 Å and in all of the Cr4–Cr5 pairs at 2.92 Å. The moments within atomic spheres, whose radii are about 0.4 of each atom's shortest bond and so grow with it, are Cr3 2.44, Cr1 2.57, Cr5 −2.37, Cr2 −2.42, Cr4 2.48, Se1 −0.05, Se5 −0.08 μB.", "This is the lowest state found from 40 collinear starts. On one structure from earlier in the search, far from the final one, rougher runs with fewer k-points give the states these energies in meV per Cr, by the share of Cr–Cr pairs that are opposed: all at 2.87 Å, all at 3.38 Å and none at 3.87 Å, −106; all at 2.87 Å, all at 3.38 Å and all at 3.87 Å, −99; this order (all at 2.87 Å, 2/3 at 3.38 Å and all at 3.87 Å), −88; all at 2.87 Å, 2/3 at 3.38 Å and none at 3.87 Å, −82; parallel, 0. With each relaxed and with the full k-points, this state lies 61 meV per Cr below parallel spins. The order that is lowest in the list ends 1.9 meV per Cr above this one. The list leaves out further states, from −43 up.", "Band gap (PBEsol): 0.22 eV, indirect, from a point near k = (0.78, 0.05, −0.41) to the zone-boundary point k = (0.5, 0.5, −0.5). Both edges belong to the minority spin. The least direct gap within one spin is 0.36 eV, at a point near k = (0.44, 0, −0.25). Spin–orbit coupling, which is left out, may narrow or close this gap. In our tests on 202 insulators with thallium, pooled over methods from PBE and r²SCAN to hybrids and G₀W₀, it took 0.15 eV off the gap in the median, and up to 1.0. Here k is in the reciprocal axes of the conventional cell."]}, "run_times": {"this_calculation": ["PBEsol single point, 2 runs (14 atoms): 13 s (40 k-points, spin-polarised) and 14 s (144 k-points, light settings) on 4 vCPUs (AMD EPYC).", "PBEsol single point, 44 runs (spin-polarised, light settings): from 7 s (14 atoms, 144 k-points) to 66 s (28 atoms, 72 k-points) on 16 vCPUs, summing to 12 min.", "PBEsol relaxation, 20 runs (spin-polarised): from 22 s (14 atoms, 405 k-points, 2 steps) to 2.0 min (28 atoms, 240 k-points, 2 steps) on 16 vCPUs, summing to 15 min.", "PBEsol single point with band energies, 3 runs (14 atoms, 480 k-points, spin-polarised): from 40 s (bands at 15 k-points) to 96 s (bands at 49 k-points) on 16 vCPUs, summing to 3.2 min.", "Together these used 7.9 vCPU-hours."]}}